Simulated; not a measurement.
{"formula": "Cd4Se3S", "space_group": "Pmn2_1", "property": "point defect", "of": {"defect": "Se vacancy", "site": ["Se", "2a", 0, 0.1633, 0.6203]}, "method": {"name": "HSE06 supercell at one k-point, with the atoms held where r²SCAN+rVV10 left them after a search in PBEsol, and corrected for its size", "program": "VASP 6.6.1, with our DFT code for the band gap and the permittivities, and pydefect 0.10.1 for the correction", "known_error": "Seven anion vacancies' levels were 0.5 eV from measured ones on average."}, "notes": ["The remaining notes are on the crystal's structure and ground state.", "The gap in r²SCAN+rVV10 is typically 20 to 30% too narrow, by our tests."], "caution": "Some of these results are doubtful; see the notes after them.", "structure": {"cell": {"a": 8.544, "b": 7.399, "c": 6.966}, "sites": [["Cd", "2a", 0, 0.1551, 0], ["Cd", "2a", 0, 0.83, 0.4846], ["Cd", "4b", 0.2437, 0.6707, 0.0009], ["Se", "2a", 0, 0.1633, 0.6203], ["Se", "4b", 0.2491, 0.3324, 0.1211], ["S", "2a", 0, 0.8316, 0.1202]], "relaxed_in": "r²SCAN+rVV10", "starting_structure": "a calculated one from the Alexandria database"}, "values": {"host_band_gap_eV": 1.72, "stable_charges": [2, 0], "further_charges_may_be_stable": true, "transition_levels": [{"charges": "+2/0", "above_valence_band_eV": 1.21, "below_conduction_band_eV": 0.51}]}, "ground_state": {"method": "r²SCAN+rVV10", "program": "our DFT code", "energy_above_hull_meV_per_atom": 2, "magnetic_order": "none"}, "notes_on_the_results": {"notes": ["Charges from +2 to 0 were calculated, in a supercell of 48 atoms whose images lie 10.2 Å apart. There, at one mean-value k-point, away from Γ, VASP relaxed eight defect structures with PBEsol, and then, with r²SCAN+rVV10, the best at each charge that the defect held. A relaxation stops, often at its first step in the second functional, once it is predicted to gain under 4 meV more in the first or 8 meV in the second, and that gain is counted. One that runs out of steps may have up to 50 meV left. The size correction (after Kumagai and Oba) uses a static permittivity of 9.2 to 9.8 by axis. Of two sites it is on the one that is lowest at a charge of +2, by 0.04 eV in PBEsol. Its other charges were started only there, and on another site its levels may differ.", "VASP then ran HSE06 on three of the defect's structures and on the perfect cell, with the atoms held. Those are the states that were stable in r²SCAN or might become so, and the hybrid hasn't tested any other charge. The valence-band top is the perfect cell's highest level, moved by r²SCAN's step from its k-point to the true top, and the gap of 1.7 eV is HSE06's by our DFT code.", "As the Fermi level rises through the gap, the defect's charge goes from +2 to 0. (+2/0) lies 1.21 eV above the valence-band top and 0.51 eV below the conduction-band bottom. It takes more than one electron at once (negative U), and there the charge +1 lies 0.43 eV higher by a hydrogen-like estimate. No negative state was found to be stable in the gap.", "Counting from the valence-band top, the study from r²SCAN+rVV10's energies, in the same gap, has (+2/0) at 0.95 eV.", "At a charge of +2, its 4 nearest Cd (at first 2.64 Å away) move about 0.65 Å outwards. At a charge of 0, its 4 nearest Cd (at first 2.64 Å away) move by up to 0.6 Å outwards and 0.7 Å inwards.", "No run was made at a negative charge, since the search stops where PBEsol shows no level of the defect's own for more electrons, so such a state isn't ruled out."]}, "run_times": {"this_property": ["Our DFT code, r²SCAN single point, 2 runs (16 atoms): 14 s (24 k-points) and 53 s (96 k-points) on 4 vCPUs (AMD EPYC).", "Our DFT code, r²SCAN single point with band energies (16 atoms, 24 k-points, bands at 54 k-points): 22 s on 16 vCPUs (AMD EPYC).", "Our DFT code, r²SCAN single point with band energies, 2 runs (16 atoms, bands at 4 k-points): 22 s (24 k-points) and 43 s (54 k-points) on 4 vCPUs (AMD EPYC).", "Our DFT code, HSE06 single point (16 atoms, 36 k-points): 3.8 min on 16 vCPUs (AMD EPYC).", "Our DFT code, r²SCAN DFPT Γ-point phonons, permittivity and Born charges with their ground state (16 atoms, 54 k-points, 250-point k-mesh for the density and further k-points of its own for the field's response): 6.5 min on 16 vCPUs (AMD EPYC).", "pydefect, finite-size charge corrections, 9 runs: 2 to 3 s each on 4 vCPUs (AMD EPYC), summing to 19 s.", "Its runs, timed or not, include those on the perfect crystal, and the semilocal search for the defect's structures."]}}